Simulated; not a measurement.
{"formula": "MnMo2Se4S2", "space_group": "Cc", "property": "band gap and magnetic moments under pressure", "method": {"name": "r²SCAN+rVV10, from cells of slightly less and more volume with the shape and atoms relaxed, at 0 K", "program": "dft", "known_error": "In our tests of r²SCAN on nine mostly stiff crystals without moments, the gap's dE/d ln V was on average 1.0 eV from the measured one and its dE/dP 7 meV per GPa, though a soft crystal's error per GPa can be many times that, and those tests say nothing of a magnet's slopes."}, "notes": ["Its molecules, chains or layers are only weakly bound to one another, so the modulus, and any slope per GPa, is rough.", "The remaining notes are on the crystal's structure and ground state.", "Without a U, the gap in r²SCAN+rVV10 of a compound with moments on an open d shell can be several times too narrow.", "r²SCAN+rVV10 can choose the wrong magnetic order, or give one to a crystal that really has none."], "caution": "The crystal's structure or ground state is in some doubt; see the notes after the results.", "values": {"gap_slope_with_pressure_meV_per_GPa": -36.2, "gap_slope_with_log_volume_eV": 1.31, "least_direct_gap_slope_with_log_volume_eV": 1.91, "log_moment_slope_with_log_volume": 0.38, "hydrostatic_bulk_modulus_GPa": 36.2}, "structure": {"cell": {"a": 37.712, "b": 3.29, "c": 5.715, "beta": 92.87}, "sites": [["Mn", "4a", 0, 0.2396, 0], ["Mo", "4a", 0.1623, 0.2501, 0.3881], ["Mo", "4a", 0.3363, 0.2499, 0.7791], ["Se", "4a", 0.1182, 0.2499, 0.7066], ["Se", "4a", 0.2064, 0.2499, 0.7358], ["Se", "4a", 0.2922, 0.25, 0.4314], ["Se", "4a", 0.3804, 0.2501, 0.4606], ["S", "4a", 0.0366, 0.2559, 0.3462], ["S", "4a", 0.4633, 0.2438, 0.822]], "relaxed_in": "r²SCAN+rVV10", "starting_structure": "a calculated one from the Alexandria database"}, "ground_state": {"method": "r²SCAN+rVV10", "program": "dft", "energy_above_hull_meV_per_atom": 96, "band_gap_eV": 0.32, "magnetic_order": "antiferromagnetic", "kind_of_order_is_decided_in_this_method": false}, "notes_on_the_results": {"notes": ["With 1% less and more volume (steps of 0.01 in ln V), and the shape and atoms relaxed, in the same magnetic order, the pressure changes by +0.38 and −0.34 GPa, which is a bulk modulus of 36.2 GPa. Each 1% of volume changes a by 0.75%, b by 0.13% and c by 0.12%, and the angles too.", "The r²SCAN+rVV10 gap changes by −14 meV when squeezed and by +12 meV when stretched, so dE/d ln V is 1.31 eV and dE/dP is −36.2 meV per GPa.", "The least direct gap changes by −20 meV when squeezed and by +18 meV when stretched, so its dE/d ln V is 1.91 eV and its dE/dP is −52.9 meV per GPa.", "The integral of the spin density's size, which is 0.40 μB per atom, changes by −0.39% when squeezed and by +0.38% when stretched, so d ln m/d ln V is 0.38.", "The remaining notes are on the crystal's structure and ground state.", "The crystal's relaxation began in space group P3m1 with 9 atoms in the primitive cell, and didn't keep that symmetry.", "The magnetic order is undecided, since the states that were compared may fill their orbitals differently."]}, "run_times": {"this_property": ["r²SCAN+rVV10 relaxation in a fixed cell, 9 runs (36 atoms, 60 k-points, spin-polarised): from 2.0 min (1 step) to 15 min (5 steps) on 16 vCPUs (Intel Xeon), summing to 77 min.", "r²SCAN+rVV10 single point with band energies, 3 runs (36 atoms, 60 k-points, bands at 36 k-points, spin-polarised): 94 s to 5.7 min each on 16 vCPUs, summing to 12 min.", "Together these used 24 vCPU-hours."]}}